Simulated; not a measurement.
{"formula": "TiSb2", "space_group": "I4/mcm", "property": "orbital make-up of the electronic states", "method": {"name": "r²SCAN, with Löwdin's projections of the states", "program": "our DFT code", "known_error": "In our tests on 61 crystals, our DFT code and VASP agreed within 0.05 eV on a centre and 1 point on a share nine times in ten, but another choice of orbitals often changes a share by 10 to 60% of itself, and typically moves a centre by 0.1 eV, or by 0.3 for an early metal's d and 0.7 for a metal's p."}, "notes": ["Our DFT code projects the states on free atoms' orbitals, made orthogonal by Löwdin's method, and our own script averages over energy, so counts and shares are approximate.", "A shell's centre is the mean energy of the middle 80% of its filled states, over all its element's atoms, and its marks are the means around their 10% and 90% points. Its count includes its share of the bonds, so a formally empty shell has one too.", "Energies are from the Fermi level, and states are counted down to −17 eV. A shell may have gaps between its marks, so its centre is a mean and needn't be a level. Weight in a distant band can pull a mark far out, and the centre too.", "Densities of states are of both spins, and are converged to about 5%, except beside narrow peaks and in dips. Those at the Fermi level are averaged over about 0.1 eV, so beside a steep edge they take in its tail.", "The rest of the states lies in shells that aren't named, such as most elements' outer s, or in no orbital, as between the atoms. Most metals' empty p shells aren't projected on, so their neighbours' counts and shares take in part of that weight.", "These states are calculated without spin–orbit coupling, which would split Sb 5p."], "caution": "The crystal's structure or ground state is in some doubt; see the notes after the results.", "structure": {"cell": {"a": 6.694, "c": 5.805}, "sites": [["Ti", "4a", 0, 0, 0.25], ["Sb", "8h", 0.1517, 0.6517, 0]], "relaxed_in": "r²SCAN", "starting_structure": "a measured one from the Crystallography Open Database"}, "values": {"filled_shells": {"Ti 3d": {"electrons_per_atom": 3.0, "centre_eV": -1.77, "lower_mark_eV": -5.2, "upper_mark_eV": -0.5}, "Sb 5s": {"electrons_per_atom": 1.7, "centre_eV": -9.61, "lower_mark_eV": -12.0, "upper_mark_eV": -5.4}, "Sb 5p": {"electrons_per_atom": 3.4, "centre_eV": -3.35, "lower_mark_eV": -7.4, "upper_mark_eV": -1.1}}, "states_at_the_fermi_level_per_eV_per_atom": 0.18, "mean_states_per_eV_per_atom_in_ranges_from_the_fermi_level": {"−1.5 to 0 eV": 0.61, "−0.3 to 0 eV": 0.15, "0 to 0.3 eV": 0.46, "0 to 1.5 eV": 0.73}, "shares_at_the_fermi_level_percent": {"Ti 3d": 61, "Sb 5p": 34, "Sb 5s": 1, "the rest": 4}, "states_at_the_fermi_level_per_eV_per_atom_of_its_element": {"Ti 3d": 0.32, "Sb 5s": 0.004, "Sb 5p": 0.09}}, "ground_state": {"method": "r²SCAN", "program": "our DFT code", "energy_above_hull_meV_per_atom": 0, "magnetic_order": "none"}, "notes_on_the_results": {"notes": ["Within 1.5 eV of the Fermi level the density of states, per eV and atom and averaged over about 0.1 eV, is highest (1.17) at the upper end of that range. Within 1.5 eV of the Fermi level it is lowest (0.13) at −0.10 eV.", "The remaining notes are on the crystal's structure and ground state.", "Learned potentials relaxed some other structures of this formula and put them higher, and DFT didn't calculate them, so one may still be lower."]}, "run_times": {"this_property": ["Our DFT code, r²SCAN single point with density of states (6 atoms, 8×8×8 k-mesh, 15×15×15 k-mesh for the density of states): 7 s on 16 vCPUs (AMD EPYC)."]}}